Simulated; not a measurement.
{"fragment": "dmap", "formula": "C5H12NO", "covered_by": "O*, 16 in the cell, or 10.4 a nm²", "abbreviations": {"dmap": "1-dimethylamino-2-propoxide, C5H12NO"}, "face": "NiSi(111)", "about": "Part of a network of reactions for the thermal atomic layer deposition of NiSi on itself. The slab was cut from the crystal at rev-vdW-DF2's lattice (a = 5.156, b = 3.364, c = 5.600 Å), and is 8.2 Å thick, with its lowest 57% of atoms held and Ni and Si outermost. In rev-vdW-DF2 it had the lowest surface energy, by only 1 to 3%, of 39 endings of 9 low-index faces that aren't polar, each in its smallest cell, at chemical potentials midway between those of the film's equilibria with its two neighbouring solids. In rev-vdW-DF2's tests of this slab with Cl, CO and an adatom, a finer k-mesh than the energies' moved an energy of adsorption by up to 0.01 eV (0.8%), a wider cell (where the site was the same) by 0.009 eV (0.7%), and more held layers by 0.03 eV (2.3%), where the percentages are of those energies' mean size.", "method": "Plane-wave PAW DFT in our DFT code. rev-vdW-DF2 made the structures and vibrations, from starts that learned potentials proposed, and r²SCAN+rVV10, optB88-vdW and RPBE are single points on those structures. optB88-vdW is close kin to rev-vdW-DF2, so their agreement shows little. RPBE has no dispersion, so it binds large fragments too weakly, to the slab and to each other. A star marks what is adsorbed. Energies are electronic, with no zero-point energy unless they say so. PET-MAD ran with D3 dispersion. The slab is Ni56Si64, with its lowest 68 atoms held, in a cell of 1.54 nm² by 25 Å, with a dipole correction. Its k-mesh is 2×2 shifted for structures and 3×3 shifted for energies, which are extrapolated from a Gaussian smearing of 0.2 eV. Each energy had a search for lower electronic states. rev-vdW-DF2's also tested for a magnet, and the other methods have spin only where it found one. In a bond or a structure the slab's atoms are marked (s) and the layer's (l), and z is from the slab's highest atom under the layer alone. Atoms count as bonded within 1.22 times the sum of their covalent radii plus 0.1 Å, and hollows of different stacking aren't told apart. Wavenumbers are with the slab held still, so by the reduced mass the stretch of a bond to one of its atoms is too low, by up to about half where that atom is much the lighter. The layer is held still too, so the stretch of a heavy atom's bond to one of its light atoms can be several times too low. The layer's copies are spectators, and whatever the equation names is added to them. Every structure has that same count, which stay whole on the slab but are arranged anew, and its energy is taken against the layer alone, as its own search arranged it, which needn't be the lowest way. What is added can squeeze the spectators into the rest of a small cell, which can cost more than on a wide face at this coverage. Only a metal atom that is added, bare or in a complex, may bond to spectators, and not if one of its ligands is their like. Any other bond to one counts as another species, and so as another step. Whether such a layer would form, or last at a process's temperature, isn't tested here.", "the_layer_alone_in_rev-vdW-DF2": {"copies_by_their_bonds": {"O to 2 Si": 9, "O to 1 Ni and 2 Si": 5, "O to 2 Ni and 1 Si": 2}, "it_rebuilds_the_face": "It moves atoms of the slab by up to about 1.3 Å."}, "known_errors": ["Against 9 binding energies of H, O and small molecules on Ru, Rh and Ir, derived from measurements, the mean absolute error was 0.33 eV (29% of the mean size) in rev-vdW-DF2, 0.49 (43%) in r²SCAN+rVV10, 0.33 (29%) in optB88-vdW and 0.29 (25%) in RPBE. In rev-vdW-DF2, all of them were too strong. RPBE's error is mostly that of NH₃ and two alkanes, which it binds too weakly or not at all. In rev-vdW-DF2, 7 differences between them of over 0.2 eV (0.61 on average) were 25% off, and 100% had the right sign. So rev-vdW-DF2 missed our pass mark (0.2 eV and 25%, with differences under 50% off and 85% right in sign). Trends between faces are barely tested. No measured case had a halogen, a precursor or a large ligand, or was on Mo or a compound.", "That check is of clean faces. Among spectators only two values were checked, water's binding among O on Ru and CO's barrier to burning among O on Rh (with 0.44 of a layer, against the measured 0.5), and the mean absolute error was 0.18 eV (20% of the mean size) in rev-vdW-DF2, 0.33 (37%) in r²SCAN+rVV10, 0.18 (21%) in optB88-vdW and 0.27 (30%) in RPBE. These are too few for a pass.", "A lower arrangement may exist. A fragment that is no step's reactant has seldom had such a start.", "Of 161 random states and tops on covered faces, a search twice as long from another seed found one lower by over 0.1 eV for 29 (18%), by 1.12 eV at most, and only a higher one for 25. It found one for 1 of the 2 that had none.", "In 14 random cases with no spin in the narrower cells, VASP's r²SCAN+rVV10 gave the saddles' heights over their two ends within 0.008 eV of this program's on average (1.0% of their mean size), and 0.04 eV at worst."], "search": "The learned potential PET-MAD relaxed 120 starts, and then 64 changes to the lowest. Some were set aside, as one of the slab's atoms left its site (25 starts); it broke up (7 starts); a spectator rose out of contact with the slab (3 starts). Another learned potential relaxed the lowest again. DFT relaxed 1 of the proposed structures.", "reaction": "5 CH4(g) + H2O(g) + NH3(g) → dmap* + 6.5 H2(g)", "its_energy_eV": {"covered": {"r²SCAN+rVV10": 1.81, "optB88-vdW": 1.26, "RPBE": 4.31, "signs": "agree"}, "clean": {"rev-vdW-DF2": 2.39, "r²SCAN+rVV10": 2.7, "optB88-vdW": 2.22, "RPBE": 4.93}}, "rise_from_the_clean_face_eV": {"optB88-vdW": -0.96, "RPBE": -0.62, "signs": "agree"}, "in_rev-vdW-DF2": {"bonded": "O to 2 Si; N to 1 Si", "bonded_on_the_clean_face": "O to 1 Si; N to 1 Si", "bonds_to_the_slab_Å": {"O7–Si(s)": [1.82, 1.85], "N11–Si(s)": [2.0]}, "own_bonds_Å": {"C1–C5": 1.51, "C5–O7": 1.49, "C5–C8": 1.53, "C8–N11": 1.49, "N11–C12": 1.5, "N11–C16": 1.49}, "bader_charge_e": -0.76, "bader_charges_e": {"C1": 0.02, "C5": 0.38, "O7": -1.39, "C8": 0.28, "N11": -1.15, "C12": 0.25, "C16": 0.27}, "work_function_eV": {"the_layer_alone": 6.0, "with_it": 4.37}, "wavenumbers_cm-1": "60 77 108 166 195 205 233 254 265 282 298 339 376 422 471 494 512 653 761 801 905 918 968 992 1011 1070 1081 1116 1164 1170 1223 1255 1301 1324 1359 1365 1391 1414 1426 1428 1436 1443 1447 1453 1468 2945 2946 2949 2951 2980 3003 3015 3028 3035 3050 3054 3076", "to_the_nearest_spectators_Å": ["H13–O(l) 2.21", "O7–O(l) 2.59", "O7–O(l) 2.63"], "structure_Å": "C1 0.00 0.00 2.51; H2 -0.98 -0.13 2.04; H3 0.46 0.92 2.13; H4 -0.16 0.13 3.60; C5 0.89 -1.20 2.29; H6 1.91 -1.01 2.65; O7 1.05 -1.52 0.84; C8 0.32 -2.48 2.89; H9 0.55 -2.54 3.96; H10 -0.77 -2.51 2.75; N11 0.89 -3.66 2.18; C12 2.36 -3.77 2.47; H13 2.73 -4.71 2.04; H14 2.51 -3.78 3.56; H15 2.91 -2.94 2.02; C16 0.20 -4.91 2.60; H17 0.37 -5.07 3.67; H18 0.62 -5.75 2.03; H19 -0.87 -4.83 2.39; Si(s) 2.18 -0.61 -0.25; Si(s) 0.51 -3.20 0.27; O(l) 2.71 -6.05 0.28; O(l) 1.36 0.84 -0.20; O(l) 3.46 -0.48 0.82"}, "notes": ["Some of the clean face's values are from a cell of another width."], "doubts": ["Some of these results are doubtful; see the notes after them."], "notes_on_the_results": {"doubts": ["dmap*, with the layer, moves an atom of the slab by about 1.85 Å, so it doesn't simply lie on the face as that was cut."]}, "run_times": ["a search for a fragment's layers with the learned potential PET-MAD (148 atoms): 8,500 s on 16 vCPUs (Intel Xeon).", "anneals by molecular dynamics, and relaxations with a learned potential, and not DFT (136 atoms): 166 s on one shared H100.", "relaxations with a learned potential, and not DFT, 2 runs (136 to 155 atoms): 1 to 2 s each on one shared H100.", "rev-vdW-DF2 relaxation of a slab in our DFT code, 6 runs (136 to 155 atoms): 142 to 1,156 s each on 16 vCPUs (AMD EPYC, Intel Xeon).", "rev-vdW-DF2 single point on a slab in our DFT code, with a search for lower electronic states, 5 runs (136 to 155 atoms): 41 to 942 s each on 16 vCPUs (AMD EPYC).", "a search for a fragment's poses with the learned potential PET-MAD (139 atoms): 1,177 s on 16 vCPUs (AMD EPYC).", "a search for a fragment's poses among spectators with the learned potential PET-MAD (155 atoms): 2,189 s on 16 vCPUs (AMD EPYC).", "r²SCAN+rVV10 single point on a slab in our DFT code, with a search for lower electronic states, 3 runs (136 to 155 atoms): 284 to 419 s each on 16 vCPUs (AMD EPYC, Intel Xeon).", "optB88-vdW single point on a slab in our DFT code, with a search for lower electronic states, 3 runs (136 to 155 atoms): 82 to 120 s each on 16 vCPUs (AMD EPYC).", "RPBE single point on a slab in our DFT code, with a search for lower electronic states, 3 runs (136 to 155 atoms): 68 to 153 s each on 16 vCPUs (AMD EPYC, Intel Xeon).", "rev-vdW-DF2 force constants of an adsorbate by finite differences in our DFT code, 4 runs (155 atoms): 980 to 2,735 s each on 16 vCPUs (AMD EPYC, Intel Xeon)."]}